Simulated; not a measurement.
{"formula": "Pb2ZrTiO6", "space_group": "P4mm", "property": "quasiparticle band gap", "method": {"name": "G₀W₀ from r²SCAN with the DFT code's correction for the incomplete basis, without phonons or spin–orbit coupling, but for the values that name the coupling", "program": "The DFT code, with the basis correction from", "known_error": "In our tests on 28 compounds of Ti, V or Cr, G₀W₀ from r²SCAN with the basis correction and the self-energy's diagonal alone missed 9 measured band gaps by 0.3 eV on average (by 6% in the median) and by 0.9 at worst, and was too wide in 7 and too narrow in 2. It lay from 0.27 eV below to 2.61 eV above the 19 measured optical gaps, which excitons can lower, and differed from them by 32% in the median. Spin–orbit coupling was included in 24 of those tests."}, "notes": ["For the gap with spin–orbit coupling, each band edge is moved as the coupling moves it in r²SCAN.", "Excitons absorb light below this gap: by some tens of meV in a covalent semiconductor, by up to several tenths of an eV in an oxide, and by 1 to 4 eV where molecular ions or separate groups, such as NO₂⁻ or VO₄³⁻, hold them."], "structure": {"cell": {"a": 3.999, "c": 8.565}, "sites": [["Pb", "1a", 0, 0, 0], ["Pb", "1a", 0, 0, 0.4698], ["Zr", "1b", 0.5, 0.5, 0.711], ["Ti", "1b", 0.5, 0.5, 0.2056], ["O", "1b", 0.5, 0.5, 0.4109], ["O", "1b", 0.5, 0.5, 0.9393], ["O", "2c", 0.5, 0, 0.1733], ["O", "2c", 0.5, 0, 0.6519]], "relaxed_in": "r²SCAN", "starting_structure": "a calculated one from the Materials Project"}, "values": {"band_gap_eV": 3.26, "gap_type": "indirect", "valence_top_at": "X", "conduction_bottom_at": "Γ", "least_direct_gap_eV": 3.74, "least_direct_gap_at": "Γ", "numerical_error_eV": 0.25, "quasiparticle_weight_at_valence_top": 0.77, "quasiparticle_weight_at_conduction_bottom": 0.74, "gap_between_the_same_states_in_r²SCAN_eV": 2.09, "gap_between_the_same_states_with_bare_exchange_eV": 13.1, "band_gap_with_spin_orbit_eV": 3.24, "least_direct_gap_with_spin_orbit_eV": 3.72}, "ground_state": {"method": "r²SCAN", "program": "dft", "energy_above_hull_meV_per_atom": 37, "band_gap_eV": 2.09, "band_gap_with_spin_orbit_eV": 2.07, "magnetic_order": "none"}, "notes_on_the_results": {"notes": ["On 128 k-points, with the screening and the empty bands cut off at 100 eV, G₀W₀'s gap is an unconverged 3.31 eV between the final edge states. Extrapolating the mesh, from 36 and 128 points, changes that by 0.00 eV. The DFT code's own correction for the incomplete basis, taken from two further runs on that finer mesh, one without it and one with it and with the program's own choice of bands and screening cutoff, changes it by −0.05 eV. The numerical error is about ±0.25 eV, mostly from the basis. The basis's share of that error isn't measured for this crystal, but is taken as 40% of the correction, and at least 0.25 eV.", "The compact d levels of Ti converge very slowly with the basis in GW, so where they form a band edge, the gap rests on the DFT code's correction for that basis, and may be off by a few tenths of an eV. Its accuracy isn't established for Ti, where the error may be larger.", "As is usual, this G₀W₀ takes only the self-energy's diagonal, and linearises the quasiparticle equation. The weights Z are from the runs without the basis correction.", "The DFT code gives the quasiparticle levels and their correction for the basis, and our own scripts extrapolate them in k-points and interpolate them onto a denser mesh of k-points.", "The remaining notes are on the crystal's structure and ground state.", "Another structure of this formula, one from the Materials Project in space group P4mm too but with its atoms arranged differently, lies 16 meV per atom below the crystal."]}, "run_times": {"this_property": ["G₀W₀@r²SCAN quasiparticle energies with their ground state, 2 runs (10 atoms, 355 bands, 100 eV screening cutoff): 16 s (16 k-points) and 39 s (36 k-points) on 4 vCPUs (AMD EPYC).", "G₀W₀@r²SCAN quasiparticle energies with their ground state (10 atoms, 128 k-points, 355 bands, 100 eV screening cutoff): 46 s on 16 vCPUs (AMD EPYC).", "r²SCAN single point with band energies, 3 runs (10 atoms, 64 k-points): from 8 s (bands at 10 k-points) to 9 s (bands at 9 k-points) on 4 vCPUs (AMD EPYC), summing to 25 s.", "G₀W₀@r²SCAN quasiparticle energies without the basis correction, with their ground state (10 atoms, 128 k-points, 355 bands, 100 eV screening cutoff): 2.9 min on 4 vCPUs (Intel Xeon).", "G₀W₀@r²SCAN quasiparticle energies with the basis correction, with their ground state (10 atoms, 128 k-points, 253 bands, 100 eV screening cutoff): 2.9 min on 4 vCPUs (Intel Xeon).", "r²SCAN+SOC single point with band energies (10 atoms, 64 k-points, with a search for the band edges over many further k-points): 9 s on 16 vCPUs (AMD EPYC).", "Together these used 43 vCPU-minutes."]}}